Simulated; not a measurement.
{"formula": "Mn2Hf3S8", "space_group": "C2/m", "property": "dielectric response", "method": {"name": "r²SCAN finite displacements for the vibrations and the Born charges, by forces and Berry phases, and PBEsol+U (U = 3.9 eV on Mn) perturbation theory for the electronic permittivity, at 0 K, in its magnetic order", "program": "dft", "known_error": "In our tests on magnetic insulators, nearly all with a U, PBEsol's electronic permittivity on its own structures was typically 17% above the measured one (17 crystals, whose mean errors ran from 5 to 40%), and in CrN, where it stood in as it does here, both permittivities were about 35% above those of one measured film."}, "notes": ["The indices and the reflectance, at normal incidence, hold well below the gap and above the vibrations, and the polarisability is by Clausius and Mossotti's relation. A single permittivity is a mean over directions, and the single index and the reflectance follow from the mean electronic permittivity. The principal indices are listed lowest first, and the birefringence is their spread.", "Tensors have x along a and y in the plane of a and b, and a Born tensor is that of the atom at its site's listed position, with a row for each direction of the field. An element's sites are numbered in the structure's order.", "The listed frequencies are harmonic, at Γ and transverse, with each degenerate set given once. Stability away from Γ wasn't calculated.", "The values leave out spin–orbit coupling.", "The remaining notes are on the crystal's structure and ground state.", "r²SCAN can choose the wrong magnetic order, or give one to a crystal that really has none."], "caution": "Some of these results are doubtful; see the notes after them.", "structure": {"cell": {"a": 12.002, "b": 7.289, "c": 6.407, "beta": 95.86}, "sites": [["Mn", "4i", 0.2822, 0, 0.9371], ["Hf", "2a", 0, 0, 0], ["Hf", "4h", 0, 0.254, 0.5], ["S", "4i", 0.1173, 0, 0.3493], ["S", "4i", 0.3813, 0, 0.6271], ["S", "8j", 0.1262, 0.2385, 0.851]], "relaxed_in": "r²SCAN", "starting_structure": "a calculated one from the Alexandria database"}, "values": {"static_permittivity": 24.3, "electronic_permittivity": 9.04, "ionic_permittivity": 15.3, "refractive_index": 3.01, "principal_refractive_indices": [2.803, 3.081, 3.126], "birefringence": 0.323, "reflectance_below_the_gap": 0.251, "electronic_polarisability_Å3_per_formula_unit": 48.5, "static_permittivity_tensor": [[17.7, 0, -0.6], [0, 26.7, 0], [-0.6, 0, 28.5]], "electronic_permittivity_tensor": [[7.87, 0, 0.16], [0, 9.77, 0], [0.16, 0, 9.47]], "born_charges_e": [{"site": "Mn", "mean": 2.65, "tensor": [[3.05, 0, -0.05], [0, 2.56, 0], [0.15, 0, 2.33]]}, {"site": "Hf1", "mean": 5.33, "tensor": [[4.54, 0, -2.06], [0, 4.95, 0], [-0.73, 0, 6.5]]}, {"site": "Hf2", "mean": 5.34, "tensor": [[3.3, 0, 0.8], [0, 6.85, 0], [-0.01, 0, 5.86]]}, {"site": "S1", "mean": -2.68, "tensor": [[-1.52, 0, 0.32], [0, -3.14, 0], [0.42, 0, -3.38]]}, {"site": "S2", "mean": -2.67, "tensor": [[-2.19, 0, 1.04], [0, -3.79, 0], [1.15, 0, -2.02]]}, {"site": "S3", "mean": -2.65, "tensor": [[-2.46, -0.49, -0.54], [-0.65, -2.48, 0.42], [-0.68, 0.29, -3.02]]}], "infrared_active_frequencies_cm-1": [70, 79, 101, 105, 113, 167, 174, 180, 188, 196, 219, 248, 262, 268, 291, 316, 331, 335], "permittivity_that_each_adds": [1.04, 0.31, 0.69, 0.0, 1.88, 1.44, 1.84, 4.87, 0.4, 0.05, 1.31, 0.13, 0.27, 0.52, 0.09, 0.06, 0.03, 0.32], "other_optical_frequencies_cm-1": [65, 83, 96, 113, 128, 154, 180, 189, 219, 243, 249, 267, 273, 291, 311, 319, 347, 376], "highest_polar_longitudinal_frequency_cm-1": 367}, "ground_state": {"method": "r²SCAN", "program": "dft", "energy_above_hull_meV_per_atom": 40, "magnetic_order": "antiferromagnetic"}, "notes_on_the_results": {"notes": ["Perturbation theory here doesn't take r²SCAN with spin, so the electronic permittivity is PBEsol+U's, on the same structure. HSE06 gave no electronic permittivity. The response to a field didn't converge with the k-points of our usual mesh, and no finer one was run. So PBEsol stood in for HSE06, with a U of 3.9 eV on Mn. In our tests PBEsol+U's value was 8 to 34% above HSE06's in seven magnets, and 81% in one with a narrow gap, so it doesn't compare well with another crystal's in HSE06.", "Of the 15.3 that the ions add to the mean permittivity, 4.87 comes from the vibration at 180 cm⁻¹ (kinetic energy 79% S and 17% Hf), 1.88 from that at 113 cm⁻¹ (39% S, 37% Hf and 24% Mn) and 1.84 from that at 174 cm⁻¹ (53% S and 39% Mn). The lowest vibration that adds 0.1 or more is at 70 cm⁻¹ (88% Hf), and adds 1.04. The polar vibrations' mean frequency, weighted by what each adds and taken over inverse squares, is 138 cm⁻¹.", "The lowest optical vibration's kinetic energy is 91% Hf, and the highest one's 97% S.", "With so narrow a gap the electronic permittivity can be far off.", "The structure's symmetry forbids piezoelectricity.", "For comparison, the crystal was relaxed again and calculated wholly in PBEsol, with a U of 3.9 eV on Mn. Its volume there is 1.9% smaller. Its gap on the k-mesh is then 0.90 eV. That gives a mean electronic permittivity of 9.25 and a static one of 25.7, with the lowest vibration at 61 cm⁻¹. That relaxation, and any run in PBEsol with phonons or Berry phases, count in this record's times, but not in its values.", "A separate calculation in HSE06, on the structure that is given, and free to go on to a finer k-mesh, gave a mean electronic permittivity of 7.12.", "The remaining notes are on the crystal's structure and ground state.", "Without a U, the gap in r²SCAN of a compound with moments on an open d shell can be several times too narrow."]}, "run_times": {"this_property": ["r²SCAN finite-difference Γ-point phonons with their ground state (26 atoms, 48 k-points, spin-polarised): 15 min on 16 vCPUs (AMD EPYC).", "r²SCAN single point with Berry-phase polarisation, 24 runs (26 atoms, 90 k-points, spin-polarised): 25 s to 2.7 min each on 16 vCPUs, summing to 39 min.", "HSE06 single point (26 atoms, 18 k-points, spin-polarised): 3.1 min on 16 vCPUs (Intel Xeon).", "HSE06 DFPT permittivity and Born charges with their ground state (26 atoms, 18 k-points, spin-polarised): 83 min on 32 vCPUs (Intel Xeon).", "PBEsol+U single point (26 atoms, 16 k-points, spin-polarised): 44 s on 4 vCPUs (Intel Xeon).", "PBEsol+U single point, 3 runs (26 atoms, spin-polarised): from 18 s (96 k-points) to 25 s (72 k-points) on 16 vCPUs, summing to 62 s.", "PBEsol+U single point with band energies, 4 runs (26 atoms, 72 k-points, spin-polarised): from 17 s (bands at 5 k-points) to 77 s (bands at 89 k-points) on 16 vCPUs, summing to 3.0 min.", "PBEsol+U DFPT permittivity and Born charges with their ground state (26 atoms, 48 k-points, further k-points of its own for the field's response, spin-polarised): 9.7 min on 16 vCPUs (Intel Xeon).", "PBEsol+U relaxation (26 atoms, 36 k-points, spin-polarised, 6 steps): 36 s on 16 vCPUs (AMD EPYC).", "PBEsol+U DFPT Γ-point phonons, permittivity and Born charges with their ground state (26 atoms, 48 k-points, further k-points of its own for the field's response, spin-polarised): 16 min on 16 vCPUs (Intel Xeon).", "Together these used 68 vCPU-hours."]}}